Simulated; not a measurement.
{"formula": "TaNiAl", "space_group": "Imma", "property": "Bader charges", "method": {"name": "r²SCAN, with Bader's analysis of the density", "program": "our DFT code", "known_error": "In our tests on over 100 crystals, our DFT code's and VASP's mean charges of an element differed by 0.01 e in the median, and by about 0.3 e at most, in perchlorates, where our DFT code's match a calculation with all the electrons."}, "notes": ["A Bader charge is not an oxidation state: in a salt it's usually smaller, and in an alloy it also counts how the atoms share the space.", "Our own script averages the atoms' charges, and gives any maximum of the density on a bond between two like atoms of a non-metal or metalloid to those atoms.", "Electrons between the atoms, as in an electride, count as an atom's unless the density has a maximum there.", "The values leave out spin–orbit coupling."], "caution": "Some of these results are doubtful; see the notes after them.", "values": {"mean_charges_e": {"Ta": 0.58, "Ni": -1.67, "Al": null}, "mean_basin_volumes_Å3": {"Ta": 16.4, "Ni": 16.6, "Al": 7.8}, "electrons_outside_the_atoms_per_formula_unit": null}, "structure": {"cell": {"a": 4.861, "b": 4.995, "c": 6.832}, "sites": [["Ta", "4e", 0, 0.25, 0.6254], ["Ni", "4c", 0.25, 0.25, 0.25], ["Al", "4a", 0, 0, 0]], "relaxed_in": "r²SCAN", "starting_structure": "a calculated one from the Alexandria database"}, "ground_state": {"method": "r²SCAN", "program": "our DFT code", "energy_above_hull_meV_per_atom": 0, "magnetic_order": "ferromagnetic", "kind_of_order_is_decided_in_this_method": false}, "notes_on_the_results": {"notes": ["The density has maxima away from the nuclei, whose 0.18 electrons per formula unit belong to no atom.", "Some are so faint that a small change of the density could remove them. Al has +1.27 e with them and about +1.09 without, so its charge is not settled.", "The remaining notes are on the crystal's structure and ground state.", "The magnetic order is undecided, since the lowest states are too close to rank with confidence. DFT often gives a metal weak moments that the real one lacks, so this one's may not be real."]}, "run_times": {"this_property": ["Our DFT code, r²SCAN single point with Bader charges (6 atoms, 10×10×10 k-mesh, spin-polarised): 71 s on 4 vCPUs (AMD EPYC)."]}}